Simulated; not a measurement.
{"formula": "Pb2(CO3)Cl2", "space_group": "P4/mbm", "property": "effective masses", "method": {"name": "r²SCAN without spin–orbit coupling or phonons, as the bare bands' conductivity masses, averaged over each edge's carriers at 300 K", "program": "The DFT code and BoltzTraP2 26.3.1", "known_error": "Without spin–orbit coupling, masses in compounds of Tl, Pb, Bi, Po or At can be far off, and in our tests on two lead chalcogenides were about four times the measured ones or more."}, "notes": ["A carrier's mass is the harmonic mean over directions.", "The distance to the next band is the least at one k-point, among the states within 0.1 eV of the edge.", "Spin–orbit coupling on its heavy atoms can change the masses markedly.", "The remaining notes are on the crystal's structure and ground state.", "The gap in r²SCAN is typically 20 to 30% too narrow, by our tests.", "With spin–orbit coupling a gap in r²SCAN is usually too narrow, so it needn't be nearer the real one than the gap without."], "values": {"electron_mass_mₑ": 0.57, "electron_masses_by_direction_mₑ": {"in the ab plane": 0.55, "along c": 0.61}, "electron_density_of_states_mass_mₑ": 0.86, "effective_density_of_conduction_states_at_300_K_per_cm3": 2e+19, "conduction_bottom_at": "Γ", "distance_to_the_next_conduction_band_eV": 0.2, "hole_mass_mₑ": 1.1, "hole_masses_by_direction_mₑ": {"in the ab plane": 2.5, "along c": 0.52}, "hole_density_of_states_mass_mₑ": 2.3, "effective_density_of_valence_states_at_300_K_per_cm3": 8.9e+19, "valence_top_at": "Γ", "distance_to_the_next_valence_band_eV": 0.0}, "structure": {"cell": {"a": 8.156, "c": 8.936}, "sites": [["Pb", "8k", 0.1656, 0.6656, 0.2587], ["C", "4g", 0.3222, 0.8222, 0], ["O", "4g", 0.2093, 0.7093, 0], ["O", "8k", 0.3725, 0.8725, 0.1276], ["Cl", "4e", 0, 0, 0.2412], ["Cl", "4h", 0.3516, 0.8516, 0.5]], "relaxed_in": "r²SCAN", "starting_structure": "a measured one from the Crystallography Open Database"}, "ground_state": {"method": "r²SCAN", "program": "dft", "energy_above_hull_meV_per_atom": 0, "magnetic_order": "none"}, "run_times": {"this_property": ["r²SCAN single point with band energies, 6 runs (32 atoms, 3×3×3 k-mesh): from 11 s (bands at 18 k-points) to 51 s (bands at 212 k-points) on 16 vCPUs (AMD EPYC), summing to 3.6 min.", "BoltzTraP2, band interpolation and Boltzmann transport (32 atoms, 8 bands, 423 irreducible k-points): 9 s on 4 vCPUs (AMD EPYC).", "Together these used 58 vCPU-minutes."]}}